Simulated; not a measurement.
{"formula": "C14H20CoSi2", "space_group": "P2_1", "property": "band gap and magnetic moments under pressure", "method": {"name": "r²SCAN+rVV10, from cells of slightly less and more volume with the shape and atoms relaxed, at 0 K", "program": "dft", "known_error": "In our tests of r²SCAN on nine mostly stiff crystals without moments, the gap's dE/d ln V was on average 1.0 eV from the measured one and its dE/dP 7 meV per GPa, though a soft crystal's error per GPa can be many times that, and those tests say nothing of a magnet's slopes."}, "notes": ["Its molecules, chains or layers are only weakly bound to one another, so the modulus, and any slope per GPa, is rough.", "The remaining notes are on the crystal's structure and ground state.", "Without a U, the gap in r²SCAN+rVV10 of a compound with moments on an open d shell can be several times too narrow.", "r²SCAN+rVV10 can choose the wrong magnetic order, or give one to a crystal that really has none."], "caution": "Some of these results are doubtful; see the notes after them.", "structure": {"cell": {"a": 8.122, "b": 10.163, "c": 8.414, "beta": 89.96}, "sites": [["Co", "2a", 0.2085, -0.0001, 0.0923], ["Si", "2a", 0.1965, 0.0798, 0.7041], ["Si", "2a", 0.4081, 0.9228, 0.755], ["C", "2a", 0.0134, 0.5237, 0.0199], ["C", "2a", 0.0309, 0.5598, 0.8556], ["C", "2a", 0.0397, 0.0057, 0.567], ["C", "2a", 0.08, 0.164, 0.1739], ["C", "2a", 0.1005, 0.1101, 0.9027], ["C", "2a", 0.1658, 0.1907, 0.0275], ["C", "2a", 0.2695, 0.2403, 0.6202], ["C", "2a", 0.2795, 0.8093, 0.0504], ["C", "2a", 0.2797, 0.8334, 0.2187], ["C", "2a", 0.3619, 0.7628, 0.6519], ["C", "2a", 0.3803, 0.4813, 0.2993], ["C", "2a", 0.3986, 0.8919, 0.9738], ["C", "2a", 0.3914, 0.9369, 0.2481], ["C", "2a", 0.4591, 0.9764, 0.0972], ["H", "2a", 0.0093, 0.4139, 0.3849], ["H", "2a", 0.0644, 0.5721, 0.4528], ["H", "2a", 0.0788, 0.4439, 0.0765], ["H", "2a", 0.0954, 0.9836, 0.4516], ["H", "2a", 0.1112, 0.5128, 0.7703], ["H", "2a", 0.1017, 0.211, 0.2872], ["H", "2a", 0.1653, 0.3073, 0.6039], ["H", "2a", 0.201, 0.7385, -0.0084], ["H", "2a", 0.2035, 0.7831, 0.3046], ["H", "2a", 0.2381, 0.728, 0.6806], ["H", "2a", 0.2638, 0.2622, 0.0138], ["H", "2a", 0.2897, 0.4037, 0.278], ["H", "2a", 0.329, 0.2268, 0.5049], ["H", "2a", 0.3586, 0.2883, 0.6983], ["H", "2a", 0.3447, 0.5671, 0.2289], ["H", "2a", 0.3713, 0.7723, 0.5231], ["H", "2a", 0.3716, 0.5088, 0.4246], ["H", "2a", 0.419, 0.9808, 0.362], ["H", "2a", 0.4495, 0.6874, 0.6898], ["H", "2a", 0.4548, 0.5566, 0.9198]], "relaxed_in": "r²SCAN+rVV10", "starting_structure": "a measured one from the Crystallography Open Database"}, "values": {"gap_slope_with_pressure_meV_per_GPa": -4.5, "gap_slope_with_log_volume_eV": 0.05, "least_direct_gap_slope_with_log_volume_eV": 0.05, "log_moment_slope_with_log_volume": null, "hydrostatic_bulk_modulus_GPa": 10.5}, "ground_state": {"method": "r²SCAN+rVV10", "program": "dft", "energy_above_hull_meV_per_atom": 170, "band_gap_eV": 0.82, "magnetic_order": "ferromagnetic", "kind_of_order_is_decided_in_this_method": false}, "notes_on_the_results": {"notes": ["With 2% less and more volume (steps of 0.02 in ln V), and the shape and atoms relaxed, in the same magnetic order, the pressure changes by +0.23 and −0.19 GPa, which is a bulk modulus of 10.5 GPa. Each 1% of volume changes a by 0.35%, b by 0.36% and c by 0.28%, and the angles too.", "The r²SCAN+rVV10 gap changes by −1 meV when squeezed and by +1 meV when stretched, so dE/d ln V is 0.05 eV and dE/dP is −4.5 meV per GPa.", "The gap stays direct, so the least direct gap has nearly the same slope.", "The moments are too weak for a slope, at 0.038 μB per atom. From the squeezed cell to the stretched one, the integral of the spin density's size is 0.038, 0.038 and 0.038 μB per atom.", "A slope of under 1 eV in the volume is within the method's error, so even its sign is unsure.", "The remaining notes are on the crystal's structure and ground state.", "The magnetic order is undecided, since the lowest states are too close to rank with confidence.", "The gap depends on the order: in r²SCAN+rVV10 and on the same k-points, another state, with opposed spins and no net moment, has a gap that is 0.08 eV wider."]}, "run_times": {"this_property": ["r²SCAN+rVV10 relaxation in a fixed cell, 9 runs (74 atoms, 60 k-points, spin-polarised): from 62 s (2 steps) to 10 min (5 steps) on 16 vCPUs, summing to 39 min.", "r²SCAN+rVV10 single point with band energies, 3 runs (74 atoms, 60 k-points, bands at 51 k-points, spin-polarised): 61 s to 6.6 min each on 16 vCPUs, summing to 8.7 min.", "Together these used 13 vCPU-hours."]}}